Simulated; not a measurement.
{"formula": "Tb5Tl3", "space_group": "I4/mcm", "property": "electric field gradients and quadrupole couplings", "method": {"name": "r²SCAN", "program": "our DFT code", "known_error": "In our tests on 74 crystals, 83 quadrupole couplings of various elements lay typically 10% from the measured ones, and within 25% four times in five, though small ones can be far off."}, "notes": ["The gradients are for atoms at rest. Vzz is the tensor's principal value of largest size. A site's number counts its element's sites in the structure's order.", "Spin–orbit coupling is left out, which can move the gradients at and beside Tl. In our tests it moved some heavy elements' by next to nothing, and Bi's in Bi₂Se₃ by over half.", "We haven't compared a gradient at Tl1 and Tl2 with measurement, so the known error doesn't cover it.", "In our tests on five metals of lanthanides with 4f in the core, each relaxed in both codes, our DFT code's and VASP's gradients at atoms other than the lanthanide and Pt differed by up to a quarter, and small ones and their asymmetries by more.", "The remaining notes are on the crystal's structure and ground state.", "Tb is calculated as trivalent, with its 4f electrons held in the core, so their moment and levels are left out. Its PAW file is pslibrary's, regenerated with an added f projector that was set by agreement with VASP.", "The ground state's values with spin–orbit coupling are our DFT code's without it, plus the changes that VASP finds in r²SCAN, since our DFT code can't add it with our PAW files that hold 4f electrons in the core."], "caution": "The crystal's structure or ground state is in some doubt; see the notes after the results.", "structure": {"cell": {"a": 8.06, "c": 14.33}, "sites": [["Tb", "4c", 0, 0, 0], ["Tb", "16l", 0.1621, 0.6621, 0.1507], ["Tl", "4a", 0, 0, 0.25], ["Tl", "8h", 0.3661, 0.8661, 0]], "relaxed_in": "r²SCAN", "starting_structure": "a calculated one from the Materials Project"}, "values": {"sites": {"Tb1": {"Vzz_1e21_V_per_m2": null}, "Tb2": {"Vzz_1e21_V_per_m2": null}, "Tl1": {"Vzz_1e21_V_per_m2": 4.63, "asymmetry": 0.0, "Vzz_axis": "along c (towards a neighbouring Tb)"}, "Tl2": {"Vzz_1e21_V_per_m2": 26.7, "asymmetry": 0.69, "Vzz_axis": "at right angles to c (towards a neighbouring Tl)"}}}, "ground_state": {"method": "r²SCAN", "program": "our DFT code", "energy_above_hull_meV_per_atom": 33, "magnetic_order_without_4f_moments": "none"}, "notes_on_the_results": {"notes": ["In 10²¹ V/m², Vzz comes out as +16.3 (asymmetry 0.00) at Tb1 and +3.58 (asymmetry 0.33) at Tb2. That isn't given as a value, since the 4f electrons are frozen as a round shell, which leaves out their own gradient.", "By Löwdin's projections, Tl1's p orbital along the axis of Vzz holds 0.95 electrons, and the two across it 0.96 each on average; Tl2's p orbital along the axis of Vzz holds 0.73 electrons, and the two across it 0.96 each on average. These counts move charge from anions to cations, so they compare only between sites with like neighbours, and to about 0.03 electron. In our tests such counts followed large changes of a gradient, but not always those of about 10%.", "The remaining notes are on the crystal's structure and ground state.", "Another structure of this formula, one from the Materials Project in space group I4/mcm too but with its atoms arranged differently, lies 28 meV per atom below the crystal."]}, "run_times": {"this_property": ["Our DFT code, r²SCAN single point with electric field gradients (16 atoms, 432 k-points): 13 s on 16 vCPUs (AMD EPYC).", "Our DFT code, r²SCAN single point with electric field gradients (16 atoms, 200 k-points): 26 s on 4 vCPUs (AMD EPYC).", "Our DFT code, r²SCAN single point (16 atoms, 200 k-points): 41 s on 4 vCPUs (AMD EPYC).", "Together these used 7.9 vCPU-minutes."]}}